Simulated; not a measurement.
{"formula": "YPd4In2Ga", "space_group": "R-3m", "property": "orbital make-up of the electronic states", "method": {"name": "r²SCAN, with Löwdin's projections of the states", "program": "our DFT code", "known_error": "In our tests on 61 crystals, our DFT code and VASP agreed within 0.05 eV on a centre and 1 point on a share nine times in ten, but another choice of orbitals often changes a share by 10 to 60% of itself, and typically moves a centre by 0.1 eV, or by 0.3 for an early metal's d and 0.7 for a metal's p."}, "notes": ["Our DFT code projects the states on free atoms' orbitals, made orthogonal by Löwdin's method, and our own script averages over energy, so counts and shares are approximate.", "A shell's centre is the mean energy of the middle 80% of its filled states, over all its element's atoms, and its marks are the means around their 10% and 90% points. Its count includes its share of the bonds, so a formally empty shell has one too.", "Energies are from the Fermi level, and states are counted down to −12 eV, or −17 for Y 4d, In 5s, In 5p, Ga 4s and Ga 4p. A shell may have gaps between its marks, so its centre is a mean and needn't be a level. Weight in a distant band can pull a mark far out, and the centre too.", "Densities of states are of both spins, and are converged to about 5%, except beside narrow peaks and in dips. Those at the Fermi level are averaged over about 0.1 eV, so beside a steep edge they take in its tail.", "The rest of the states lies in shells that aren't named, such as most elements' outer s, or in no orbital, as between the atoms. Most metals' empty p shells aren't projected on, so their neighbours' counts and shares take in part of that weight.", "The d shell of Y is wide enough to take in part of the neighbours' states, so its weight in the filled states and at the Fermi level can be too high.", "These states are calculated without spin–orbit coupling, which would split In 5p."], "values": {"filled_shells": {"Y 4d": {"electrons_per_atom": 2.0, "centre_eV": -2.97, "lower_mark_eV": -6.2, "upper_mark_eV": -0.4}, "Pd 4d": {"electrons_per_atom": 9.3, "centre_eV": -3.42, "lower_mark_eV": -4.8, "upper_mark_eV": -2.1}, "In 5s": {"electrons_per_atom": 1.1, "centre_eV": -6.36, "lower_mark_eV": -8.3, "upper_mark_eV": -1.7}, "In 5p": {"electrons_per_atom": 2.1, "centre_eV": -3.23, "lower_mark_eV": -6.4, "upper_mark_eV": -0.6}, "Ga 4s": {"electrons_per_atom": 1.1, "centre_eV": -7.31, "lower_mark_eV": -9.2, "upper_mark_eV": -2.6}, "Ga 4p": {"electrons_per_atom": 2.1, "centre_eV": -3.98, "lower_mark_eV": -7.3, "upper_mark_eV": -0.9}}, "states_at_the_fermi_level_per_eV_per_atom": 0.41, "mean_states_per_eV_per_atom_in_ranges_from_the_fermi_level": {"−1.5 to 0 eV": 0.42, "−0.3 to 0 eV": 0.36, "0 to 0.3 eV": 0.4, "0 to 1.5 eV": 0.42}, "shares_at_the_fermi_level_percent": {"Pd 4d": 28, "In 5p": 26, "Y 4d": 19, "Ga 4p": 7, "In 5s": 6, "Ga 4s": 3, "the rest": 11}, "states_at_the_fermi_level_per_eV_per_atom_of_its_element": {"Y 4d": 0.61, "Pd 4d": 0.23, "In 5s": 0.092, "In 5p": 0.43, "Ga 4s": 0.093, "Ga 4p": 0.24}}, "structure": {"cell": {"a": 4.644, "c": 22.888}, "sites": [["Y", "3a", 0, 0, 0], ["Pd", "6c", 0, 0, 0.1304], ["Pd", "6c", 0, 0, 0.3914], ["In", "6c", 0, 0, 0.252], ["Ga", "3b", 0, 0, 0.5]], "relaxed_in": "r²SCAN", "starting_structure": "a calculated one from the Alexandria database"}, "ground_state": {"method": "r²SCAN", "program": "our DFT code", "energy_above_hull_meV_per_atom": 72, "magnetic_order": "none"}, "notes_on_the_results": {"notes": ["Within 1.5 eV of the Fermi level the density of states, per eV and atom and averaged over about 0.1 eV, is highest (0.59) at −1.05 eV. Within 1.5 eV of the Fermi level it is lowest (0.23) at the lower end of that range."]}, "run_times": {"this_property": ["Our DFT code, r²SCAN single point with density of states (8 atoms, 9×9×9 k-mesh, 17×17×17 k-mesh for the density of states): 26 s on 16 vCPUs (AMD EPYC)."]}}